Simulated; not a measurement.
{"formula": "CsKTl2Br4", "space_group": "P2/m", "property": "orbital make-up of the electronic states", "method": {"name": "r²SCAN+rVV10, with Löwdin's projections of the states", "program": "our DFT code", "known_error": "In our tests on 61 crystals, our DFT code and VASP agreed within 0.05 eV on a centre and 1 point on a share nine times in ten, but another choice of orbitals often changes a share by 10 to 60% of itself, and typically moves a centre by 0.1 eV, or by 0.3 for an early metal's d and 0.7 for a metal's p."}, "notes": ["Our DFT code projects the states on free atoms' orbitals, made orthogonal by Löwdin's method, and our own script averages over energy, so counts and shares are approximate.", "A shell's centre is the mean energy of the middle 80% of its filled states, over all its element's atoms, and its marks are the means around their 10% and 90% points. Its count includes its share of the bonds, so a formally empty shell has one too.", "Energies are from the valence-band top, and states are counted down to −17 eV. A shell may have gaps between its marks, so its centre is a mean and needn't be a level. Weight in a distant band can pull a mark far out, and the centre too.", "The shares of the highest filled and the lowest empty state are means over any states that are degenerate with them. Those within 0.3 eV can differ, since a flatter band nearby can outweigh that state.", "The rest of the states lies in shells that aren't named, such as most elements' outer s, or in no orbital, as between the atoms. Most metals' empty p shells aren't projected on, so their neighbours' counts and shares take in part of that weight.", "The empty d shell of Cs isn't projected on, so the other atoms' shares take in part of that weight.", "These states are calculated without spin–orbit coupling, which would split Br 4p, Cs 5p and Tl 6p.", "The remaining notes are on the crystal's structure and ground state.", "Without spin–orbit coupling, the gap in r²SCAN+rVV10 of a halide of Tl or Pb is typically about 10% too narrow.", "With spin–orbit coupling a gap in r²SCAN+rVV10 is usually too narrow, so it needn't be nearer the real one than the gap without."], "values": {"filled_shells": {"Cs 5p": {"electrons_per_atom": 6.0, "centre_eV": -7.12, "lower_mark_eV": -7.2, "upper_mark_eV": -6.8}, "K 3p": {"electrons_per_atom": 6.0, "centre_eV": -12.68, "lower_mark_eV": -12.8, "upper_mark_eV": -12.6}, "Tl 6s": {"electrons_per_atom": 2.0, "centre_eV": -3.55, "lower_mark_eV": -4.5, "upper_mark_eV": -0.3}, "Tl 6p": {"electrons_per_atom": 0.8, "centre_eV": null, "lower_mark_eV": null, "upper_mark_eV": -1.5}, "Br 4p": {"electrons_per_atom": 5.6, "centre_eV": -1.49, "lower_mark_eV": -2.5, "upper_mark_eV": -0.7}}, "shares_within_0.3_eV_of_the_valence_band_top_percent": {"Br 4p": 68, "Tl 6s": 29, "the rest": 3}, "shares_within_0.3_eV_of_the_conduction_band_bottom_percent": {"Tl 6p": 66, "Br 4p": 3, "the rest": 31}, "shares_of_the_highest_filled_state_percent": {"Br 4p": 69, "Tl 6s": 28, "the rest": 3}, "shares_of_the_lowest_empty_state_percent": {"Tl 6p": 63, "Br 4p": 1, "the rest": 36}}, "structure": {"cell": {"a": 8.257, "b": 4.767, "c": 8.319, "beta": 109.34}, "sites": [["Cs", "1a", 0, 0, 0], ["K", "1f", 0, 0.5, 0.5], ["Tl", "1e", 0.5, 0.5, 0], ["Tl", "1g", 0.5, 0, 0.5], ["Br", "2m", 0.2541, 0, 0.7395], ["Br", "2n", 0.2636, 0.5, 0.2673]], "relaxed_in": "r²SCAN+rVV10", "starting_structure": "a calculated one from the Alexandria database"}, "ground_state": {"method": "r²SCAN+rVV10", "program": "our DFT code", "energy_above_hull_meV_per_atom": 46, "magnetic_order": "none"}, "notes_on_the_results": {"notes": ["Part of Tl 6p lies far down, among the s bands, which pull its lower mark down to −13.8 eV, and can pull its centre too, which comes out at −3.58 eV, so neither is given as a value.", "The highest energy at which Cs 5p holds most of the states is −7.00 eV, and the next band begins 2.45 eV above that. The highest energy at which K 3p holds most of the states is −12.60 eV, and the next band begins 2.30 eV above that."]}, "run_times": {"this_property": ["Our DFT code, r²SCAN+rVV10 single point with density of states (8 atoms, 96 k-points, 588-point k-mesh for the density of states): 29 s on 16 vCPUs (Intel Xeon)."]}}